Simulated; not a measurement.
{"material": "amorphous Sb₅₇S₄₃", "nominal_atomic_percent": {"S": 43.0, "Sb": 57.0}, "how_its_cells_were_made": "A learned potential (a NEP) cooled 6 melts of about 100 atoms (starting temperature 1200 K) at 0.7 K/ps, under 0.3 GPa, and another, PET-MAD, annealed them. VASP, in r²SCAN+rVV10 without spin, then relaxed each glass's atoms and volume at 0 K. The melts were cooled under a load, which was chosen to bring six trial glasses near their measured densities. So fast a quench leaves more disorder than a real glass has, and the composition may really crystallise or unmix.", "cell": "Number 3 of 6. One cell's values scatter about the glass's.", "atoms_in_the_cell": {"S": 42, "Sb": 56}, "structure": {"method": "A learned potential's quench, last relaxed in r²SCAN+rVV10 by our DFT code.", "cubic_cell_side_angstrom": 14.176, "positions_angstrom": {"S": [[2.25, 4.97, 12.25], [0.19, 7.55, 11.09], [2.69, 13.97, 4.14], [2.95, 8.82, 5.44], [13.65, 6.77, 7.63], [5.21, 6.59, 4.57], [10.22, 6.6, 14.01], [5.98, 9.3, 9.73], [3.59, 2.93, 4.92], [5.07, 7.71, 12.95], [13.67, 12.45, 2.14], [6.07, 10.27, 6.38], [8.58, 4.5, 8.94], [6.32, 1.42, 8.62], [2.9, 9.78, 8.38], [8.25, 11.44, 3.58], [9.04, 11.01, 7.45], [1.03, 11.49, 10.97], [2.6, 5.84, 6.7], [12.21, 3.42, 8.19], [7.61, 2.55, 11.57], [11.58, 9.33, 9.53], [5.72, 9.37, 2.31], [7.06, 3.6, 4.18], [8.07, 7.54, 7.96], [2.62, 10.86, 2.86], [8.74, 0.79, 3.12], [6.24, 11.15, 12.61], [3.38, 3.02, 8.47], [5.73, 13.15, 1.45], [11.15, 13.05, 5.16], [5.4, 3.97, 13.67], [11.43, 9.47, 5.37], [0.69, 1.51, 6.51], [5.95, 0.29, 5.06], [9.25, 1.9, 6.41], [5.3, 5.46, 10.0], [10.89, 13.71, 8.64], [10.67, 5.75, 6.12], [9.16, 9.59, 12.29], [0.59, 11.82, 5.96], [8.63, 6.63, 3.16]], "Sb": [[13.96, 6.13, 1.1], [12.15, 2.59, 3.79], [8.3, 5.44, 6.68], [8.27, 9.16, 6.06], [8.53, 3.22, 0.86], [4.76, 8.45, 7.45], [5.43, 1.93, 3.39], [0.38, 2.0, 2.25], [6.48, 5.53, 2.76], [11.95, 2.21, 10.41], [0.6, 1.4, 10.22], [6.66, 13.2, 9.23], [4.38, 11.94, 13.99], [3.71, 8.21, 3.21], [10.75, 14.0, 2.05], [2.44, 6.57, 10.41], [11.65, 4.62, 11.93], [10.98, 4.33, 1.83], [5.75, 11.6, 3.4], [3.86, 5.82, 13.95], [1.35, 4.6, 8.46], [12.45, 6.78, 3.46], [0.35, 12.33, 13.24], [0.22, 14.16, 4.43], [8.68, 8.06, 1.08], [12.45, 2.83, 14.01], [9.13, 11.75, 1.24], [3.85, 13.05, 9.82], [4.04, 0.17, 12.38], [7.56, 13.21, 12.08], [11.54, 0.92, 6.67], [8.47, 13.75, 5.25], [5.25, 3.19, 11.3], [13.62, 12.96, 9.61], [9.81, 11.61, 10.96], [11.44, 11.33, 7.09], [10.99, 9.64, 1.87], [13.74, 8.74, 5.23], [8.79, 4.76, 12.63], [2.86, 11.53, 5.35], [6.66, 7.2, 11.1], [1.65, 4.58, 2.73], [8.68, 2.02, 9.04], [11.0, 7.97, 11.77], [12.44, 9.73, 13.54], [11.46, 5.76, 8.45], [0.78, 8.69, 0.26], [13.86, 4.67, 4.87], [0.24, 10.25, 2.66], [12.04, 13.33, 12.02], [4.57, 4.42, 6.76], [1.3, 0.94, 13.0], [3.84, 10.28, 10.65], [3.03, 0.97, 6.47], [10.09, 1.19, 13.72], [13.92, 8.89, 9.09]]}}, "density": {"method": "The volume that VASP's r²SCAN+rVV10 gave after the learned potential's quench.", "known_error": "It was about 4% under the measured density in 32 chalcogenide glasses and films.", "g_per_cm3": 4.76}, "thermal_conductivity": {"method": "Calculated by the harmonic theory of Allen and Feldman, in r²SCAN+rVV10 without spin, by our plane-wave PAW DFT code. That relaxed the cell's atoms again at its volume, to 0.003 eV/Å, and found its force constants by perturbation theory, at 300 eV and Γ. They were interpolated to 4×4×4 wavevectors, with the long-ranged forces of the Born charges. A mode's diffusivity sums its couplings to the others by the heat flux, and we gave that sum's delta function a Gaussian's standard deviation of 0.44 meV, which is four spacings of the lower half of the modes. The modes have Bose–Einstein statistics, and the structure is frozen at every temperature. Anharmonicity, the long free paths of sound waves, any electrons' heat and a film's interfaces are left out.", "known_error": "It usually reads low, and it failed its check on changes. For about 35 chalcogenide glasses and films at room temperature, it gave a median of about 0.75 of the measured value, and 0.6 to 1.15 for eight in ten. Most bulk selenides read about 0.7, as did Ge₂Sb₂Te₅, the best-measured film, while one laboratory's films and two Te-rich glasses mostly read high. It followed the changes among bulk Ge–Ga–Se glasses, but among like tellurides it did worse than assuming none. Other temperatures are unchecked, and many such glasses soften or crystallise below 600 K.", "at_300_k_w_per_m_k": 0.179, "along_x_y_and_z_at_300_k_w_per_m_k": [0.17, 0.211, 0.155], "by_temperature_w_per_m_k": {"100 K": 0.151, "150 K": 0.166, "200 K": 0.173, "250 K": 0.177, "300 K": 0.179, "400 K": 0.181, "500 K": 0.182, "600 K": 0.183}}, "dielectric_response": {"method": "Perturbation theory in r²SCAN+rVV10 by our DFT code, on one shifted k-point, with the ions' part from the harmonic modes at Γ. One soft mode can dominate that part in a cell.", "known_error": "These weren't checked against measurements, and defect levels in a quenched cell's gap can inflate them. In 99 chalcogenide cells the electronic constant was a median 6% above that of a method in VASP, and the static one 9%. In this cell, the program warned that the k-points may be too few for this response.", "electronic_dielectric_constant": 12.7, "static_dielectric_constant": 28.7, "mean_born_charges_e": {"S": -2.52, "Sb": 1.89}}, "run_times": ["r²SCAN+rVV10 relaxation, perturbation theory with a field and Allen–Feldman sums in our DFT code (98 atoms): 673 s on 16 vCPUs (AMD EPYC)."]}